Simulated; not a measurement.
{"formula": "TaMn2Pd8", "space_group": "C2/m", "property": "orbital make-up of the electronic states", "method": {"name": "r²SCAN, with Löwdin's projections of the states", "program": "our DFT code", "known_error": "In our tests on 61 crystals, our DFT code and VASP agreed within 0.05 eV on a centre and 1 point on a share nine times in ten, but another choice of orbitals often changes a share by 10 to 60% of itself, and typically moves a centre by 0.1 eV, or by 0.3 for an early metal's d and 0.7 for a metal's p."}, "notes": ["Our DFT code projects the states on free atoms' orbitals, made orthogonal by Löwdin's method, and our own script averages over energy, so counts and shares are approximate.", "A shell's centre is the mean energy of the middle 80% of its filled states, over all its element's atoms, and its marks are the means around their 10% and 90% points. Its count includes its share of the bonds, so a formally empty shell has one too.", "Energies are from the Fermi level, and states are counted down to −12 eV, or −17 for Ta 5d. A shell may have gaps between its marks, so its centre is a mean and needn't be a level. Weight in a distant band can pull a mark far out, and the centre too.", "Densities of states are of both spins, and are converged to about 5%, except beside narrow peaks and in dips. Those at the Fermi level are averaged over about 0.1 eV, so beside a steep edge they take in its tail.", "The rest of the states lies in shells that aren't named, such as most elements' outer s, or in no orbital, as between the atoms. Most metals' empty p shells aren't projected on, so their neighbours' counts and shares take in part of that weight.", "These states are calculated without spin–orbit coupling, which would split Ta 5d.", "The remaining notes are on the crystal's structure and ground state.", "r²SCAN can give a metal moments that are too large, or that the real one lacks, and can choose the wrong order."], "structure": {"cell": {"a": 14.024, "b": 3.959, "c": 6.2, "beta": 106.19}, "sites": [["Ta", "2a", 0, 0, 0], ["Mn", "4i", 0.2765, 0, 0.3569], ["Pd", "4i", 0.0951, 0, 0.4509], ["Pd", "4i", 0.1806, 0, 0.9176], ["Pd", "4i", 0.3626, 0, 0.8164], ["Pd", "4i", 0.4562, 0, 0.2711]], "relaxed_in": "r²SCAN", "starting_structure": "a calculated one from the Alexandria database"}, "values": {"filled_shells": {"Ta 5d": {"electrons_per_atom": 3.6, "centre_eV": -3.36, "lower_mark_eV": -5.4, "upper_mark_eV": -0.5}, "Mn 3d": {"electrons_per_atom": 5.4, "centre_eV": -3.28, "lower_mark_eV": -4.9, "upper_mark_eV": -1.4}, "Pd 4d": {"electrons_per_atom": 9.3, "centre_eV": -3.11, "lower_mark_eV": -5.1, "upper_mark_eV": -1.2}}, "states_at_the_fermi_level_per_eV_per_atom": 0.48, "mean_states_per_eV_per_atom_in_ranges_from_the_fermi_level": {"−1.5 to 0 eV": 0.9, "−0.3 to 0 eV": 0.48, "0 to 0.3 eV": 0.5, "0 to 1.5 eV": 0.47}, "shares_at_the_fermi_level_percent": {"Pd 4d": 40, "Ta 5d": 18, "Mn 3d": 9, "the rest": 32}, "states_at_the_fermi_level_per_eV_per_atom_of_its_element": {"Ta 5d": 0.98, "Mn 3d": 0.25, "Pd 4d": 0.27}}, "ground_state": {"method": "r²SCAN", "program": "our DFT code", "energy_above_hull_meV_per_atom": 60, "magnetic_order": "antiferromagnetic"}, "notes_on_the_results": {"notes": ["Within 1.5 eV of the Fermi level the density of states, per eV and atom and averaged over about 0.1 eV, is highest (1.50) at the lower end of that range. Within 1.5 eV of the Fermi level it is lowest (0.35) at +0.90 eV."]}, "run_times": {"this_property": ["Our DFT code, r²SCAN single point with density of states (22 atoms, 162 k-points, 935-point k-mesh for the density of states, spin-polarised): 7.6 min on 16 vCPUs (Intel Xeon)."]}}